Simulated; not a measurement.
{"material": "amorphous Al₀.₈Sn₀.₂O₁.₆ on 4H-SiC", "family": "amorphous insulators on GaN and silicon carbide", "design": {"channel": "4H-SiC", "host": "Al", "guest": "Sn", "share": 0.2, "nitrogen": 0}, "what": "one periodic stack of amorphous Al₀.₈Sn₀.₂O₁.₆ and 4H-SiC(0001), with two interfaces", "formula": "Al36Sn9C120H24O84Si120", "method": "Quenched from the melt with the learned potential PET-MAD, and partly relaxed in r²SCAN with the channel's inner planes held. The barriers use this stack's line-up, HSE06 edges for the channel, and dielectric-dependent PBE0 edges for the vibrating glass. The channel is two mirrored halves, whose backs are capped with hydrogen and face each other across a gap.", "check_against_measurements": {"summary": "Barriers for holes were compared with 18 photoemission values from three groups, mostly of simple oxides on GaN. A change of insulator within one group's values was 0.63 eV off, against 1.03 eV for predicting no change, but among the metal oxides alone it was hardly better than predicting no change. Barriers for electrons failed the same check (1.6 eV off, no better than no change), and oxynitrides, the interface's own dipole and the other properties are unchecked.", "properties": {"barrier for holes": {"bar": "missed, with an error in a change of 0.63 eV, where 0.5 was allowed and predicting no change gives 1.03", "least_change_taken_as_resolved": "0.65 eV"}}, "failed": {"barrier for electrons": "an error in a change of 1.63 eV, against a bar of 0.50 and 1.60 for predicting no change"}}, "known_limit": "Against 12 measured cases on GaN and SiC, ten of this method's conduction edges were within about 0.8 eV, as often high as low. MgO's was about 3 eV too low, and that of an oxide of Al and Ti 1.5 eV too high. So a change in the barrier for electrons between insulators was no better than predicting none.", "caveats": ["By our own rule, a cell is partly crystallised if its cations' strongest Bragg peak is over half a perfect crystal's. Glassy ones have 0.15 to 0.4 of it, and some lie between.", "The hybrid's gaps of these glasses can miss those of real films by about 2 eV either way. Silica's is 9.9 eV against a measured 8.9 (Afanas'ev and Stesmans, 2000), and MgO's barriers on GaN are 2.3 eV for holes and 0.1 for electrons, against a measured 1.2 and 2.8 (Supardan and colleagues, 2019)."], "against_photoemission": "This very pair wasn't compared. In the check's Al₂O₃ on 4H-SiC, the insulator's conduction edge over the channel's valence edge is 0.82 eV below one group's measured value, and the barrier for holes is 0.71 eV above one group's measured value. This design may miss by another amount.", "quench_ps": 13.8, "partly_crystallised": false, "strongest_bragg_peak_of_the_cations": 0.226, "barriers_ev": {"electrons": null, "holes": null}, "r2scan_gap_at_one_k_point_ev": 0.29, "largest_force_left_ev_angstrom": 0.701, "structure_from_learned_potential": {"lattice_angstrom": [[9.228, 5.328, 0.0], [-9.228, 5.328, 0.0], [0.0, 0.0, 45.127]], "sites_fractional": [["Si", 0.0044, 0.5044, 0.6069], ["Si", 0.1636, 0.8307, 0.6074], ["Si", 0.0009, 0.9991, 0.609], ["Si", 0.1735, 0.3382, 0.6086], ["Si", 0.3332, 0.6679, 0.6071], ["Si", 0.3329, 0.1661, 0.6083], ["Si", 0.5053, 0.5015, 0.6053], ["Si", 0.6698, 0.8373, 0.6089], ["Si", 0.5026, 0.002, 0.6082], ["Si", 0.6726, 0.3333, 0.6077], ["Si", 0.8326, 0.6668, 0.6086], ["Si", 0.8343, 0.1667, 0.6075], ["C", 0.1683, 0.6669, 0.5925], ["C", 0.3339, 0.9994, 0.5942], ["C", 0.1671, 0.1678, 0.5942], ["C", 0.3372, 0.5032, 0.5928], ["C", 0.5013, 0.8344, 0.5941], ["C", 0.5032, 0.3318, 0.5937], ["C", 0.6699, 0.6713, 0.5932], ["C", 0.8357, 0.0019, 0.5939], ["C", 0.6686, 0.1659, 0.5929], ["C", 0.8367, 0.5021, 0.5935], ["C", 0.9991, 0.8333, 0.5936], ["C", 0.0021, 0.3348, 0.5946], ["Si", 0.1667, 0.6665, 0.5513], ["Si", 0.3334, 0.9999, 0.5522], ["Si", 0.1664, 0.1667, 0.5523], ["Si", 0.3338, 0.5005, 0.5515], ["Si", 0.5003, 0.8334, 0.5521], ["Si", 0.5004, 0.3325, 0.5518], ["Si", 0.6677, 0.6682, 0.5518], ["Si", 0.8338, 0.0002, 0.5521], ["Si", 0.6667, 0.1663, 0.5516], ["Si", 0.834, 0.5006, 0.5518], ["Si", 0.9995, 0.8334, 0.552], ["Si", 0.0002, 0.3333, 0.5521], ["C", 0.1667, 0.5, 0.5376], ["C", 0.3333, 0.8333, 0.5376], ["C", 0.1667, 1.0, 0.5376], ["C", 0.3333, 0.3333, 0.5376], ["C", 0.5, 0.6667, 0.5376], ["C", 0.5, 0.1667, 0.5376], ["C", 0.6667, 0.5, 0.5376], ["C", 0.8333, 0.8333, 0.5376], ["C", 0.6667, 1.0, 0.5376], ["C", 0.8333, 0.3333, 0.5376], ["C", 0.0, 0.6667, 0.5376], ["C", 0.0, 0.1667, 0.5376], ["Si", 0.1667, 0.5, 0.4957], ["Si", 0.3333, 0.8333, 0.4957], ["Si", 0.1667, 1.0, 0.4957], ["Si", 0.3333, 0.3333, 0.4957], ["Si", 0.5, 0.6667, 0.4957], ["Si", 0.5, 0.1667, 0.4957], ["Si", 0.6667, 0.5, 0.4957], ["Si", 0.8333, 0.8333, 0.4957], ["Si", 0.6667, 1.0, 0.4957], ["Si", 0.8333, 0.3333, 0.4957], ["Si", 0.0, 0.6667, 0.4957], ["Si", 0.0, 0.1667, 0.4957], ["C", 0.1667, 0.6667, 0.4817], ["C", 0.3333, 0.0, 0.4817], ["C", 0.1667, 0.1667, 0.4817], ["C", 0.3333, 0.5, 0.4817], ["C", 0.5, 0.8333, 0.4817], ["C", 0.5, 0.3333, 0.4817], ["C", 0.6667, 0.6667, 0.4817], ["C", 0.8333, 0.0, 0.4817], ["C", 0.6667, 0.1667, 0.4817], ["C", 0.8333, 0.5, 0.4817], ["C", 0.0, 0.8333, 0.4817], ["C", 0.0, 0.3333, 0.4817], ["Si", 0.1667, 0.6667, 0.4399], ["Si", 0.3333, 0.0, 0.4399], ["Si", 0.1667, 0.1667, 0.4399], ["Si", 0.3333, 0.5, 0.4399], ["Si", 0.5, 0.8333, 0.4399], ["Si", 0.5, 0.3333, 0.4399], ["Si", 0.6667, 0.6667, 0.4399], ["Si", 0.8333, 0.0, 0.4399], ["Si", 0.6667, 0.1667, 0.4399], ["Si", 0.8333, 0.5, 0.4399], ["Si", 0.0, 0.8333, 0.4399], ["Si", 0.0, 0.3333, 0.4399], ["C", 1.0, 0.5, 0.4261], ["C", 0.1667, 0.8333, 0.4261], ["C", 0.0, 0.0, 0.4261], ["C", 0.1667, 0.3333, 0.4261], ["C", 0.3333, 0.6667, 0.4261], ["C", 0.3333, 0.1667, 0.4261], ["C", 0.5, 0.5, 0.4261], ["C", 0.6667, 0.8333, 0.4261], ["C", 0.5, 1.0, 0.4261], ["C", 0.6667, 0.3333, 0.4261], ["C", 0.8333, 0.6667, 0.4261], ["C", 0.8333, 0.1667, 0.4261], ["Si", 1.0, 0.5, 0.3841], ["Si", 0.1667, 0.8333, 0.3841], ["Si", 0.0, 0.0, 0.3841], ["Si", 0.1667, 0.3333, 0.3841], ["Si", 0.3333, 0.6667, 0.3841], ["Si", 0.3333, 0.1667, 0.3841], ["Si", 0.5, 0.5, 0.3841], ["Si", 0.6667, 0.8333, 0.3841], ["Si", 0.5, 1.0, 0.3841], ["Si", 0.6667, 0.3333, 0.3841], ["Si", 0.8333, 0.6667, 0.3841], ["Si", 0.8333, 0.1667, 0.3841], ["C", 0.1667, 0.6667, 0.3701], ["C", 0.3333, 0.0, 0.3701], ["C", 0.1667, 0.1667, 0.3701], ["C", 0.3333, 0.5, 0.3701], ["C", 0.5, 0.8333, 0.3701], ["C", 0.5, 0.3333, 0.3701], ["C", 0.6667, 0.6667, 0.3701], ["C", 0.8333, 0.0, 0.3701], ["C", 0.6667, 0.1667, 0.3701], ["C", 0.8333, 0.5, 0.3701], ["C", 0.0, 0.8333, 0.3701], ["C", 0.0, 0.3333, 0.3701], ["H", 0.1667, 0.6667, 0.3464], ["H", 0.3333, 0.0, 0.3464], ["H", 0.1667, 0.1667, 0.3464], ["H", 0.3333, 0.5, 0.3464], ["H", 0.5, 0.8333, 0.3464], ["H", 0.5, 0.3333, 0.3464], ["H", 0.6667, 0.6667, 0.3464], ["H", 0.8333, 0.0, 0.3464], ["H", 0.6667, 0.1667, 0.3464], ["H", 0.8333, 0.5, 0.3464], ["H", 0.0, 0.8333, 0.3464], ["H", 0.0, 0.3333, 0.3464], ["Si", 0.9965, 0.5064, 0.0016], ["Si", 0.1581, 0.835, 0.9997], ["Si", 0.996, 0.0037, 1.0], ["Si", 0.1611, 0.3345, 0.9997], ["Si", 0.3221, 0.6714, 0.9971], ["Si", 0.3259, 0.1701, 0.9992], ["Si", 0.4956, 0.4992, 0.9974], ["Si", 0.6609, 0.8377, 0.9991], ["Si", 0.4976, 0.0037, 0.9989], ["Si", 0.6637, 0.339, 0.9993], ["Si", 0.8283, 0.6712, 0.0001], ["Si", 0.8307, 0.1722, 0.0012], ["C", 0.1609, 0.671, 0.0149], ["C", 0.3287, 0.0028, 0.0125], ["C", 0.162, 0.1695, 0.0144], ["C", 0.329, 0.5036, 0.0117], ["C", 0.4928, 0.8344, 0.0134], ["C", 0.4954, 0.3336, 0.0136], ["C", 0.6606, 0.6688, 0.013], ["C", 0.8304, 0.0041, 0.0142], ["C", 0.6639, 0.1719, 0.0141], ["C", 0.8287, 0.5038, 0.0143], ["C", 0.9944, 0.8371, 0.0145], ["C", 0.9977, 0.3385, 0.0143], ["Si", 0.1663, 0.6678, 0.0558], ["Si", 0.3328, 0.0004, 0.0549], ["Si", 0.1661, 0.1672, 0.0558], ["Si", 0.3331, 0.5012, 0.0544], ["Si", 0.4983, 0.8329, 0.0549], ["Si", 0.4992, 0.3332, 0.0553], ["Si", 0.6651, 0.6669, 0.055], ["Si", 0.8328, 0.0004, 0.0556], ["Si", 0.6659, 0.1675, 0.0556], ["Si", 0.8324, 0.5006, 0.0558], ["Si", 0.999, 0.8339, 0.0558], ["Si", 1.0, 0.3342, 0.0559], ["C", 0.1667, 0.5, 0.0696], ["C", 0.3333, 0.8333, 0.0696], ["C", 0.1667, 1.0, 0.0696], ["C", 0.3333, 0.3333, 0.0696], ["C", 0.5, 0.6667, 0.0696], ["C", 0.5, 0.1667, 0.0696], ["C", 0.6667, 0.5, 0.0696], ["C", 0.8333, 0.8333, 0.0696], ["C", 0.6667, 1.0, 0.0696], ["C", 0.8333, 0.3333, 0.0696], ["C", 0.0, 0.6667, 0.0696], ["C", 0.0, 0.1667, 0.0696], ["Si", 0.1667, 0.5, 0.1116], ["Si", 0.3333, 0.8333, 0.1116], ["Si", 0.1667, 1.0, 0.1116], ["Si", 0.3333, 0.3333, 0.1116], ["Si", 0.5, 0.6667, 0.1116], ["Si", 0.5, 0.1667, 0.1116], ["Si", 0.6667, 0.5, 0.1116], ["Si", 0.8333, 0.8333, 0.1116], ["Si", 0.6667, 1.0, 0.1116], ["Si", 0.8333, 0.3333, 0.1116], ["Si", 0.0, 0.6667, 0.1116], ["Si", 0.0, 0.1667, 0.1116], ["C", 0.1667, 0.6667, 0.1256], ["C", 0.3333, 0.0, 0.1256], ["C", 0.1667, 0.1667, 0.1256], ["C", 0.3333, 0.5, 0.1256], ["C", 0.5, 0.8333, 0.1256], ["C", 0.5, 0.3333, 0.1256], ["C", 0.6667, 0.6667, 0.1256], ["C", 0.8333, 0.0, 0.1256], ["C", 0.6667, 0.1667, 0.1256], ["C", 0.8333, 0.5, 0.1256], ["C", 0.0, 0.8333, 0.1256], ["C", 0.0, 0.3333, 0.1256], ["Si", 0.1667, 0.6667, 0.1674], ["Si", 0.3333, 0.0, 0.1674], ["Si", 0.1667, 0.1667, 0.1674], ["Si", 0.3333, 0.5, 0.1674], ["Si", 0.5, 0.8333, 0.1674], ["Si", 0.5, 0.3333, 0.1674], ["Si", 0.6667, 0.6667, 0.1674], ["Si", 0.8333, 0.0, 0.1674], ["Si", 0.6667, 0.1667, 0.1674], ["Si", 0.8333, 0.5, 0.1674], ["Si", 0.0, 0.8333, 0.1674], ["Si", 0.0, 0.3333, 0.1674], ["C", 1.0, 0.5, 0.1812], ["C", 0.1667, 0.8333, 0.1812], ["C", 0.0, 0.0, 0.1812], ["C", 0.1667, 0.3333, 0.1812], ["C", 0.3333, 0.6667, 0.1812], ["C", 0.3333, 0.1667, 0.1812], ["C", 0.5, 0.5, 0.1812], ["C", 0.6667, 0.8333, 0.1812], ["C", 0.5, 1.0, 0.1812], ["C", 0.6667, 0.3333, 0.1812], ["C", 0.8333, 0.6667, 0.1812], ["C", 0.8333, 0.1667, 0.1812], ["Si", 1.0, 0.5, 0.2232], ["Si", 0.1667, 0.8333, 0.2232], ["Si", 0.0, 0.0, 0.2232], ["Si", 0.1667, 0.3333, 0.2232], ["Si", 0.3333, 0.6667, 0.2232], ["Si", 0.3333, 0.1667, 0.2232], ["Si", 0.5, 0.5, 0.2232], ["Si", 0.6667, 0.8333, 0.2232], ["Si", 0.5, 1.0, 0.2232], ["Si", 0.6667, 0.3333, 0.2232], ["Si", 0.8333, 0.6667, 0.2232], ["Si", 0.8333, 0.1667, 0.2232], ["C", 0.1667, 0.6667, 0.2372], ["C", 0.3333, 0.0, 0.2372], ["C", 0.1667, 0.1667, 0.2372], ["C", 0.3333, 0.5, 0.2372], ["C", 0.5, 0.8333, 0.2372], ["C", 0.5, 0.3333, 0.2372], ["C", 0.6667, 0.6667, 0.2372], ["C", 0.8333, 0.0, 0.2372], ["C", 0.6667, 0.1667, 0.2372], ["C", 0.8333, 0.5, 0.2372], ["C", 0.0, 0.8333, 0.2372], ["C", 0.0, 0.3333, 0.2372], ["H", 0.1667, 0.6667, 0.2609], ["H", 0.3333, 0.0, 0.2609], ["H", 0.1667, 0.1667, 0.2609], ["H", 0.3333, 0.5, 0.2609], ["H", 0.5, 0.8333, 0.2609], ["H", 0.5, 0.3333, 0.2609], ["H", 0.6667, 0.6667, 0.2609], ["H", 0.8333, 0.0, 0.2609], ["H", 0.6667, 0.1667, 0.2609], ["H", 0.8333, 0.5, 0.2609], ["H", 0.0, 0.8333, 0.2609], ["H", 0.0, 0.3333, 0.2609], ["Al", 0.1689, 0.6841, 0.6661], ["O", 0.5665, 0.9305, 0.6959], ["Sn", 0.3461, 0.4289, 0.8791], ["O", 0.2197, 0.747, 0.7918], ["Sn", 0.8591, 0.3541, 0.6693], ["O", 0.3594, 0.5102, 0.8018], ["O", 0.9687, 0.9321, 0.7512], ["O", 0.1525, 0.9212, 0.8671], ["O", 0.8512, 0.3922, 0.9166], ["O", 0.1254, 0.5374, 0.911], ["O", 0.2708, 0.8217, 0.9107], ["O", 0.9957, 0.9902, 0.6445], ["Al", 0.5102, 0.4947, 0.8172], ["O", 0.3147, 0.3245, 0.9167], ["O", 0.7386, 0.0027, 0.7473], ["Al", 0.8179, 0.5234, 0.9374], ["Al", 0.4515, 0.9918, 0.6799], ["Al", 0.4897, 0.765, 0.8463], ["O", 0.9987, 0.3541, 0.7037], ["Al", 0.9704, 0.8384, 0.9397], ["O", 0.7393, 0.7065, 0.7485], ["O", 0.7996, 0.8897, 0.8021], ["O", 0.5181, 0.4403, 0.8588], ["O", 0.665, 0.4955, 0.9132], ["O", 0.0687, 0.6205, 0.7033], ["Al", 0.1546, 0.6947, 0.939], ["O", 0.6925, 0.331, 0.6431], ["Al", 0.2543, 0.69, 0.8837], ["O", 0.5873, 0.5965, 0.695], ["O", 0.673, 0.3624, 0.9627], ["O", 0.7184, 0.0374, 0.912], ["O", 0.909, 0.583, 0.7549], ["Al", 0.2757, 0.9874, 0.9011], ["Al", 0.3023, 0.1734, 0.6807], ["O", 0.1352, 0.8237, 0.9639], ["O", 0.5562, 0.1238, 0.783], ["Al", 0.4376, 0.2959, 0.7626], ["O", 0.313, 0.3339, 0.6934], ["O", 0.8285, 0.1768, 0.9646], ["O", 0.9723, 0.7378, 0.8129], ["Al", 0.7708, 0.7422, 0.825], ["O", 0.1403, 0.0484, 0.6991], ["O", 0.8528, 0.8544, 0.9116], ["O", 0.3267, 0.1589, 0.6438], ["Al", 0.981, 0.8957, 0.8807], ["O", 0.8234, 0.7319, 0.8624], ["O", 0.4332, 0.1498, 0.909], ["Al", 0.9339, 0.7541, 0.7375], ["O", 0.4528, 0.1527, 0.6943], ["O", 0.1246, 0.0006, 0.9169], ["O", 0.7605, 0.4583, 0.6939], ["Al", 0.1278, 0.074, 0.7379], ["O", 0.1344, 0.3098, 0.9634], ["Al", 0.5636, 0.6071, 0.7333], ["O", 0.6688, 0.8633, 0.9641], ["O", 0.3877, 0.632, 0.8783], ["Al", 0.9658, 0.952, 0.682], ["O", 0.3172, 0.6608, 0.644], ["Al", 0.0107, 0.2177, 0.8722], ["Sn", 0.4904, 0.3208, 0.9346], ["Al", 0.7682, 0.9403, 0.8904], ["O", 0.9343, 0.0294, 0.8677], ["O", 0.5878, 0.1814, 0.8421], ["O", 0.0178, 0.514, 0.6447], ["O", 0.7, 0.5744, 0.8041], ["Al", 0.8608, 0.5739, 0.794], ["O", 0.497, 0.4815, 0.9623], ["O", 0.0341, 0.2186, 0.9124], ["Al", 0.1505, 0.1678, 0.937], ["O", 0.2874, 0.674, 0.9625], ["O", 0.7244, 0.196, 0.6984], ["O", 0.5192, 0.0087, 0.6442], ["O", 0.8961, 0.7737, 0.6983], ["Al", 0.4685, 0.153, 0.8139], ["O", 0.6771, 0.8561, 0.6448], ["Al", 0.5548, 0.8999, 0.7344], ["O", 0.801, 0.4681, 0.8626], ["Sn", 0.2174, 0.406, 0.7249], ["O", 0.5809, 0.6706, 0.8345], ["O", 0.3859, 0.8824, 0.7456], ["O", 0.654, 0.9106, 0.8593], ["Sn", 0.1706, 0.8041, 0.8326], ["O", 0.8286, 0.167, 0.6448], ["O", 0.3109, 0.1809, 0.9631], ["Al", 0.7521, 0.6156, 0.6798], ["O", 0.0713, 0.2088, 0.7393], ["Al", 0.7957, 0.8836, 0.7636], ["O", 0.8629, 0.0366, 0.6939], ["O", 0.8362, 0.6747, 0.964], ["Al", 0.6251, 0.2874, 0.7085], ["O", 0.4141, 0.4364, 0.7462], ["O", 0.0935, 0.6241, 0.8608], ["O", 0.6048, 0.3268, 0.7457], ["Al", 0.7155, 0.0014, 0.6691], ["O", 0.2903, 0.8398, 0.6885], ["O", 0.5208, 0.0188, 0.9636], ["Al", 0.2225, 0.7618, 0.7231], ["O", 0.1497, 0.8049, 0.6423], ["O", 0.3502, 0.8154, 0.8533], ["Al", 0.7676, 0.315, 0.8416], ["Al", 0.6671, 0.0121, 0.9473], ["O", 0.8182, 0.6559, 0.6439], ["O", 0.9921, 0.5077, 0.9648], ["Al", 0.9561, 0.4838, 0.8829], ["Al", 0.8766, 0.172, 0.7236], ["O", 0.4597, 0.3125, 0.8015], ["Sn", 0.3766, 0.5147, 0.6667], ["O", 0.0076, 0.0039, 0.9636], ["O", 0.1339, 0.8384, 0.7432], ["O", 0.9779, 0.6811, 0.921], ["Sn", 0.7075, 0.0232, 0.8179], ["O", 0.2935, 0.1189, 0.7551], ["O", 0.8576, 0.3029, 0.7492], ["O", 0.5152, 0.5028, 0.6411], ["O", 0.2922, 0.9996, 0.8086], ["O", 0.1938, 0.3609, 0.6439], ["Al", 0.9865, 0.4858, 0.7341], ["Al", 0.7119, 0.2789, 0.7716], ["Sn", 0.3538, 0.6713, 0.783], ["O", 0.5074, 0.8392, 0.8074], ["O", 0.1737, 0.5462, 0.7501], ["O", 0.3101, 0.5842, 0.6999], ["O", 0.5038, 0.7242, 0.7483], ["Al", 0.7002, 0.5451, 0.875], ["Al", 0.2804, 0.9347, 0.7707], ["O", 0.9126, 0.3084, 0.8628], ["Sn", 0.9889, 0.3453, 0.9373], ["O", 0.1787, 0.3119, 0.8559], ["O", 0.8065, 0.3893, 0.8033]]}, "structure_after_r2scan": {"lattice_angstrom": [[9.228, 5.328, 0.0], [-9.228, 5.328, 0.0], [0.0, 0.0, 45.127]], "sites_fractional": [["Si", 0.0055, 0.5041, 0.6066], ["Si", 0.1647, 0.8307, 0.607], ["Si", 0.0028, 0.9977, 0.6087], ["Si", 0.1716, 0.335, 0.6079], ["Si", 0.3344, 0.6673, 0.6066], ["Si", 0.3351, 0.1649, 0.6081], ["Si", 0.5065, 0.5006, 0.6055], ["Si", 0.6708, 0.8347, 0.6084], ["Si", 0.5044, 0.0013, 0.6072], ["Si", 0.6748, 0.3324, 0.608], ["Si", 0.834, 0.6657, 0.6086], ["Si", 0.8351, 0.1643, 0.607], ["C", 0.1695, 0.6666, 0.5926], ["C", 0.3349, 0.9985, 0.5941], ["C", 0.1684, 0.1664, 0.5943], ["C", 0.3372, 0.5013, 0.5932], ["C", 0.5023, 0.8329, 0.5941], ["C", 0.5048, 0.3313, 0.5942], ["C", 0.6706, 0.669, 0.5934], ["C", 0.837, 0.0001, 0.5939], ["C", 0.6703, 0.1658, 0.5929], ["C", 0.8376, 0.5014, 0.5937], ["C", 0.9996, 0.832, 0.5936], ["C", 0.002, 0.3338, 0.5946], ["Si", 0.167, 0.6666, 0.5511], ["Si", 0.3335, 0.9998, 0.5519], ["Si", 0.1667, 0.1664, 0.5521], ["Si", 0.3341, 0.5004, 0.5515], ["Si", 0.5004, 0.8331, 0.5518], ["Si", 0.5011, 0.3325, 0.5519], ["Si", 0.668, 0.6679, 0.5517], ["Si", 0.8341, 0.9999, 0.5519], ["Si", 0.6672, 0.1665, 0.5514], ["Si", 0.8342, 0.5006, 0.5518], ["Si", 0.9995, 0.8331, 0.5519], ["Si", 0.0001, 0.3332, 0.5519], ["C", 0.1667, 0.5, 0.5376], ["C", 0.3333, 0.8333, 0.5376], ["C", 0.1667, 1.0, 0.5376], ["C", 0.3333, 0.3333, 0.5376], ["C", 0.5, 0.6667, 0.5376], ["C", 0.5, 0.1667, 0.5376], ["C", 0.6667, 0.5, 0.5376], ["C", 0.8333, 0.8333, 0.5376], ["C", 0.6667, 1.0, 0.5376], ["C", 0.8333, 0.3333, 0.5376], ["C", 0.0, 0.6667, 0.5376], ["C", 0.0, 0.1667, 0.5376], ["Si", 0.1667, 0.5, 0.4957], ["Si", 0.3333, 0.8333, 0.4957], ["Si", 0.1667, 1.0, 0.4957], ["Si", 0.3333, 0.3333, 0.4957], ["Si", 0.5, 0.6667, 0.4957], ["Si", 0.5, 0.1667, 0.4957], ["Si", 0.6667, 0.5, 0.4957], ["Si", 0.8333, 0.8333, 0.4957], ["Si", 0.6667, 1.0, 0.4957], ["Si", 0.8333, 0.3333, 0.4957], ["Si", 0.0, 0.6667, 0.4957], ["Si", 0.0, 0.1667, 0.4957], ["C", 0.1667, 0.6667, 0.4817], ["C", 0.3333, 0.0, 0.4817], ["C", 0.1667, 0.1667, 0.4817], ["C", 0.3333, 0.5, 0.4817], ["C", 0.5, 0.8333, 0.4817], ["C", 0.5, 0.3333, 0.4817], ["C", 0.6667, 0.6667, 0.4817], ["C", 0.8333, 0.0, 0.4817], ["C", 0.6667, 0.1667, 0.4817], ["C", 0.8333, 0.5, 0.4817], ["C", 0.0, 0.8333, 0.4817], ["C", 0.0, 0.3333, 0.4817], ["Si", 0.1667, 0.6667, 0.4399], ["Si", 0.3333, 0.0, 0.4399], ["Si", 0.1667, 0.1667, 0.4399], ["Si", 0.3333, 0.5, 0.4399], ["Si", 0.5, 0.8333, 0.4399], ["Si", 0.5, 0.3333, 0.4399], ["Si", 0.6667, 0.6667, 0.4399], ["Si", 0.8333, 0.0, 0.4399], ["Si", 0.6667, 0.1667, 0.4399], ["Si", 0.8333, 0.5, 0.4399], ["Si", 0.0, 0.8333, 0.4399], ["Si", 0.0, 0.3333, 0.4399], ["C", 1.0, 0.5, 0.4261], ["C", 0.1667, 0.8333, 0.4261], ["C", 0.0, 0.0, 0.4261], ["C", 0.1667, 0.3333, 0.4261], ["C", 0.3333, 0.6667, 0.4261], ["C", 0.3333, 0.1667, 0.4261], ["C", 0.5, 0.5, 0.4261], ["C", 0.6667, 0.8333, 0.4261], ["C", 0.5, 1.0, 0.4261], ["C", 0.6667, 0.3333, 0.4261], ["C", 0.8333, 0.6667, 0.4261], ["C", 0.8333, 0.1667, 0.4261], ["Si", 1.0, 0.5, 0.3841], ["Si", 0.1667, 0.8333, 0.3841], ["Si", 0.0, 0.0, 0.3841], ["Si", 0.1667, 0.3333, 0.3841], ["Si", 0.3333, 0.6667, 0.3841], ["Si", 0.3333, 0.1667, 0.3841], ["Si", 0.5, 0.5, 0.3841], ["Si", 0.6667, 0.8333, 0.3841], ["Si", 0.5, 1.0, 0.3841], ["Si", 0.6667, 0.3333, 0.3841], ["Si", 0.8333, 0.6667, 0.3841], ["Si", 0.8333, 0.1667, 0.3841], ["C", 0.1667, 0.6667, 0.3701], ["C", 0.3333, 0.0, 0.3701], ["C", 0.1667, 0.1667, 0.3701], ["C", 0.3333, 0.5, 0.3701], ["C", 0.5, 0.8333, 0.3701], ["C", 0.5, 0.3333, 0.3701], ["C", 0.6667, 0.6667, 0.3701], ["C", 0.8333, 0.0, 0.3701], ["C", 0.6667, 0.1667, 0.3701], ["C", 0.8333, 0.5, 0.3701], ["C", 0.0, 0.8333, 0.3701], ["C", 0.0, 0.3333, 0.3701], ["H", 0.1667, 0.6667, 0.3464], ["H", 0.3333, 0.0, 0.3464], ["H", 0.1667, 0.1667, 0.3464], ["H", 0.3333, 0.5, 0.3464], ["H", 0.5, 0.8333, 0.3464], ["H", 0.5, 0.3333, 0.3464], ["H", 0.6667, 0.6667, 0.3464], ["H", 0.8333, 0.0, 0.3464], ["H", 0.6667, 0.1667, 0.3464], ["H", 0.8333, 0.5, 0.3464], ["H", 0.0, 0.8333, 0.3464], ["H", 0.0, 0.3333, 0.3464], ["Si", 1.0, 0.504, 0.0017], ["Si", 0.1601, 0.8315, 0.9998], ["Si", 0.9979, 0.0006, 0.0005], ["Si", 0.1633, 0.3316, 0.0], ["Si", 0.3299, 0.6691, 0.9993], ["Si", 0.3274, 0.1661, 1.0], ["Si", 0.4976, 0.4963, 0.9978], ["Si", 0.6636, 0.8356, 0.9994], ["Si", 0.4993, 0.0009, 0.9993], ["Si", 0.6657, 0.3353, 0.0003], ["Si", 0.8304, 0.6676, 0.0004], ["Si", 0.8321, 0.169, 0.0014], ["C", 0.1644, 0.6689, 0.0146], ["C", 0.3298, 0.9992, 0.0122], ["C", 0.1636, 0.1668, 0.0143], ["C", 0.3314, 0.5, 0.012], ["C", 0.4969, 0.8335, 0.0139], ["C", 0.4971, 0.3307, 0.0136], ["C", 0.6631, 0.6664, 0.0125], ["C", 0.8328, 0.0019, 0.014], ["C", 0.6654, 0.169, 0.0141], ["C", 0.8316, 0.5014, 0.014], ["C", 0.9964, 0.8338, 0.0141], ["C", 0.9994, 0.3359, 0.0139], ["Si", 0.1664, 0.6674, 0.056], ["Si", 0.3328, 0.9995, 0.0552], ["Si", 0.1662, 0.1668, 0.056], ["Si", 0.3334, 0.5001, 0.0549], ["Si", 0.4992, 0.833, 0.0554], ["Si", 0.4994, 0.3325, 0.0555], ["Si", 0.6655, 0.6665, 0.0551], ["Si", 0.8332, 0.0001, 0.0558], ["Si", 0.6661, 0.1669, 0.0558], ["Si", 0.8329, 0.5002, 0.056], ["Si", 0.9992, 0.8333, 0.0559], ["Si", 0.0001, 0.3338, 0.056], ["C", 0.1667, 0.5, 0.0696], ["C", 0.3333, 0.8333, 0.0696], ["C", 0.1667, 1.0, 0.0696], ["C", 0.3333, 0.3333, 0.0696], ["C", 0.5, 0.6667, 0.0696], ["C", 0.5, 0.1667, 0.0696], ["C", 0.6667, 0.5, 0.0696], ["C", 0.8333, 0.8333, 0.0696], ["C", 0.6667, 1.0, 0.0696], ["C", 0.8333, 0.3333, 0.0696], ["C", 0.0, 0.6667, 0.0696], ["C", 0.0, 0.1667, 0.0696], ["Si", 0.1667, 0.5, 0.1116], ["Si", 0.3333, 0.8333, 0.1116], ["Si", 0.1667, 1.0, 0.1116], ["Si", 0.3333, 0.3333, 0.1116], ["Si", 0.5, 0.6667, 0.1116], ["Si", 0.5, 0.1667, 0.1116], ["Si", 0.6667, 0.5, 0.1116], ["Si", 0.8333, 0.8333, 0.1116], ["Si", 0.6667, 1.0, 0.1116], ["Si", 0.8333, 0.3333, 0.1116], ["Si", 0.0, 0.6667, 0.1116], ["Si", 0.0, 0.1667, 0.1116], ["C", 0.1667, 0.6667, 0.1256], ["C", 0.3333, 0.0, 0.1256], ["C", 0.1667, 0.1667, 0.1256], ["C", 0.3333, 0.5, 0.1256], ["C", 0.5, 0.8333, 0.1256], ["C", 0.5, 0.3333, 0.1256], ["C", 0.6667, 0.6667, 0.1256], ["C", 0.8333, 0.0, 0.1256], ["C", 0.6667, 0.1667, 0.1256], ["C", 0.8333, 0.5, 0.1256], ["C", 0.0, 0.8333, 0.1256], ["C", 0.0, 0.3333, 0.1256], ["Si", 0.1667, 0.6667, 0.1674], ["Si", 0.3333, 0.0, 0.1674], ["Si", 0.1667, 0.1667, 0.1674], ["Si", 0.3333, 0.5, 0.1674], ["Si", 0.5, 0.8333, 0.1674], ["Si", 0.5, 0.3333, 0.1674], ["Si", 0.6667, 0.6667, 0.1674], ["Si", 0.8333, 0.0, 0.1674], ["Si", 0.6667, 0.1667, 0.1674], ["Si", 0.8333, 0.5, 0.1674], ["Si", 0.0, 0.8333, 0.1674], ["Si", 0.0, 0.3333, 0.1674], ["C", 1.0, 0.5, 0.1812], ["C", 0.1667, 0.8333, 0.1812], ["C", 0.0, 0.0, 0.1812], ["C", 0.1667, 0.3333, 0.1812], ["C", 0.3333, 0.6667, 0.1812], ["C", 0.3333, 0.1667, 0.1812], ["C", 0.5, 0.5, 0.1812], ["C", 0.6667, 0.8333, 0.1812], ["C", 0.5, 1.0, 0.1812], ["C", 0.6667, 0.3333, 0.1812], ["C", 0.8333, 0.6667, 0.1812], ["C", 0.8333, 0.1667, 0.1812], ["Si", 1.0, 0.5, 0.2232], ["Si", 0.1667, 0.8333, 0.2232], ["Si", 0.0, 0.0, 0.2232], ["Si", 0.1667, 0.3333, 0.2232], ["Si", 0.3333, 0.6667, 0.2232], ["Si", 0.3333, 0.1667, 0.2232], ["Si", 0.5, 0.5, 0.2232], ["Si", 0.6667, 0.8333, 0.2232], ["Si", 0.5, 1.0, 0.2232], ["Si", 0.6667, 0.3333, 0.2232], ["Si", 0.8333, 0.6667, 0.2232], ["Si", 0.8333, 0.1667, 0.2232], ["C", 0.1667, 0.6667, 0.2372], ["C", 0.3333, 0.0, 0.2372], ["C", 0.1667, 0.1667, 0.2372], ["C", 0.3333, 0.5, 0.2372], ["C", 0.5, 0.8333, 0.2372], ["C", 0.5, 0.3333, 0.2372], ["C", 0.6667, 0.6667, 0.2372], ["C", 0.8333, 0.0, 0.2372], ["C", 0.6667, 0.1667, 0.2372], ["C", 0.8333, 0.5, 0.2372], ["C", 0.0, 0.8333, 0.2372], ["C", 0.0, 0.3333, 0.2372], ["H", 0.1667, 0.6667, 0.2609], ["H", 0.3333, 0.0, 0.2609], ["H", 0.1667, 0.1667, 0.2609], ["H", 0.3333, 0.5, 0.2609], ["H", 0.5, 0.8333, 0.2609], ["H", 0.5, 0.3333, 0.2609], ["H", 0.6667, 0.6667, 0.2609], ["H", 0.8333, 0.0, 0.2609], ["H", 0.6667, 0.1667, 0.2609], ["H", 0.8333, 0.5, 0.2609], ["H", 0.0, 0.8333, 0.2609], ["H", 0.0, 0.3333, 0.2609], ["Al", 0.1766, 0.6879, 0.6643], ["O", 0.5777, 0.9305, 0.6953], ["Sn", 0.3585, 0.414, 0.8795], ["O", 0.2278, 0.7359, 0.7924], ["Sn", 0.8677, 0.3477, 0.6681], ["O", 0.3805, 0.503, 0.8025], ["O", 0.9775, 0.9298, 0.7544], ["O", 0.1646, 0.9154, 0.8679], ["O", 0.8593, 0.3884, 0.9168], ["O", 0.1365, 0.5434, 0.9134], ["O", 0.2792, 0.8156, 0.9125], ["O", 0.0007, 0.9891, 0.6446], ["Al", 0.5318, 0.4928, 0.8182], ["O", 0.3184, 0.3156, 0.9173], ["O", 0.7467, 0.0003, 0.7469], ["Al", 0.8145, 0.5119, 0.9395], ["Al", 0.4693, 0.9983, 0.6785], ["Al", 0.4934, 0.7485, 0.8484], ["O", 0.0171, 0.355, 0.7034], ["Al", 0.9731, 0.8324, 0.9413], ["O", 0.7478, 0.708, 0.7509], ["O", 0.8002, 0.9069, 0.8043], ["O", 0.5324, 0.4307, 0.8581], ["O", 0.664, 0.4842, 0.9137], ["O", 0.0965, 0.6264, 0.7049], ["Al", 0.1799, 0.69, 0.9431], ["O", 0.6997, 0.3304, 0.6437], ["Al", 0.2651, 0.6817, 0.8862], ["O", 0.6097, 0.5913, 0.6971], ["O", 0.6766, 0.3561, 0.963], ["O", 0.7172, 0.0312, 0.9121], ["O", 0.9231, 0.5816, 0.7558], ["Al", 0.2831, 0.9806, 0.9031], ["Al", 0.3141, 0.1691, 0.6806], ["O", 0.134, 0.8121, 0.963], ["O", 0.6233, 0.1162, 0.7886], ["Al", 0.4525, 0.2905, 0.763], ["O", 0.3186, 0.3272, 0.6927], ["O", 0.8291, 0.1723, 0.9642], ["O", 0.996, 0.7468, 0.8131], ["Al", 0.7825, 0.7501, 0.827], ["O", 0.1537, 0.0413, 0.7], ["O", 0.8556, 0.8483, 0.9125], ["O", 0.3329, 0.1571, 0.6438], ["Al", 0.9903, 0.8854, 0.883], ["O", 0.8366, 0.7249, 0.863], ["O", 0.4384, 0.1466, 0.9086], ["Al", 0.9369, 0.7507, 0.7389], ["O", 0.4687, 0.1556, 0.6948], ["O", 0.1268, 0.9884, 0.9171], ["O", 0.7801, 0.4567, 0.6954], ["Al", 0.1384, 0.0644, 0.739], ["O", 0.1366, 0.3031, 0.9632], ["Al", 0.5743, 0.6062, 0.7336], ["O", 0.6705, 0.8599, 0.9641], ["O", 0.3915, 0.6155, 0.8784], ["Al", 0.9797, 0.9485, 0.6815], ["O", 0.3172, 0.6585, 0.6443], ["Al", 0.0253, 0.205, 0.8711], ["Sn", 0.4915, 0.3117, 0.9368], ["Al", 0.7819, 0.9426, 0.8923], ["O", 0.9433, 0.0153, 0.8682], ["O", 0.6242, 0.1625, 0.842], ["O", 0.0224, 0.5157, 0.6451], ["O", 0.7218, 0.5845, 0.8053], ["Al", 0.8813, 0.5809, 0.795], ["O", 0.4989, 0.475, 0.9625], ["O", 0.0399, 0.2136, 0.9115], ["Al", 0.1528, 0.16, 0.9386], ["O", 0.3081, 0.6733, 0.964], ["O", 0.7424, 0.1963, 0.6999], ["O", 0.5255, 0.0097, 0.6431], ["O", 0.9122, 0.7719, 0.6996], ["Al", 0.4996, 0.15, 0.8146], ["O", 0.6791, 0.8492, 0.6445], ["Al", 0.5631, 0.8967, 0.7335], ["O", 0.8179, 0.4657, 0.865], ["Sn", 0.2299, 0.3957, 0.7246], ["O", 0.5944, 0.6669, 0.8366], ["O", 0.3955, 0.8878, 0.7451], ["O", 0.6604, 0.9071, 0.8599], ["Sn", 0.1867, 0.7991, 0.8345], ["O", 0.833, 0.1612, 0.645], ["O", 0.3115, 0.1717, 0.9632], ["Al", 0.7673, 0.6118, 0.6803], ["O", 0.0827, 0.1997, 0.7391], ["Al", 0.804, 0.8877, 0.7648], ["O", 0.8754, 0.0317, 0.6942], ["O", 0.8426, 0.6683, 0.9635], ["Al", 0.6424, 0.2857, 0.7091], ["O", 0.4324, 0.4304, 0.7468], ["O", 0.1044, 0.6205, 0.8626], ["O", 0.6169, 0.3019, 0.7482], ["Al", 0.7294, 0.9943, 0.6684], ["O", 0.3027, 0.8513, 0.6861], ["O", 0.5202, 0.0145, 0.9636], ["Al", 0.2352, 0.7888, 0.7203], ["O", 0.1489, 0.8052, 0.6421], ["O", 0.3621, 0.808, 0.8556], ["Al", 0.8009, 0.3227, 0.8436], ["Al", 0.667, 0.0076, 0.948], ["O", 0.8237, 0.6549, 0.6443], ["O", 0.0031, 0.5099, 0.9642], ["Al", 0.9728, 0.5362, 0.8914], ["Al", 0.8924, 0.171, 0.7227], ["O", 0.4946, 0.307, 0.8017], ["Sn", 0.3635, 0.5027, 0.6646], ["O", 0.0116, 0.9985, 0.9636], ["O", 0.1406, 0.8416, 0.7443], ["O", 0.9629, 0.6658, 0.9161], ["Sn", 0.6821, 0.0084, 0.8211], ["O", 0.3045, 0.1135, 0.7575], ["O", 0.8858, 0.3056, 0.7501], ["O", 0.5145, 0.5038, 0.6417], ["O", 0.3292, 0.9957, 0.809], ["O", 0.1834, 0.3526, 0.6439], ["Al", 0.011, 0.4866, 0.7339], ["Al", 0.7469, 0.2865, 0.7724], ["Sn", 0.3559, 0.6522, 0.7825], ["O", 0.5043, 0.8217, 0.8094], ["O", 0.1847, 0.5201, 0.7533], ["O", 0.3352, 0.5794, 0.7019], ["O", 0.5123, 0.7231, 0.7495], ["Al", 0.7106, 0.5397, 0.8765], ["Al", 0.2827, 0.9202, 0.7721], ["O", 0.9141, 0.2624, 0.8552], ["Sn", 0.9906, 0.3357, 0.9378], ["O", 0.1962, 0.2942, 0.8554], ["O", 0.8268, 0.396, 0.805]]}, "definitions": "The barrier for holes is the channel's valence edge less the insulator's, and that for electrons is the insulator's conduction edge less the channel's. By our own rule, the glass's valence edge passes over one filled level for every 20 anions, which in oxides usually puts it 0.2 to 0.7 eV under the highest, and with nitrogen can put it further. Its conduction edge passes over up to as many empty levels that are spread over fewer than ten atoms.", "notes_on_the_results": {"why_null": "Most of this design's stacks have no gap, so charge can cross their interfaces and pin the line-up. The mean barriers are left null, as are those of each stack with no gap."}, "run_times": ["r²SCAN and HSE06 on the channel's crystal (8 atoms): 8 s on 16 vCPUs (Intel Xeon).", "melt, quench and vibrations of the glass with PET-MAD, 6 runs (117 atoms): 1,785 to 2,084 s each on 4 vCPUs (AMD EPYC, Intel Xeon).", "r²SCAN relaxation of the glass in the DFT code, 6 runs (117 atoms): 78 to 272 s each on 16 vCPUs (AMD EPYC).", "levels of the glass in the DFT code, once with HSE06 and twice with dielectric-dependent PBE0, 6 runs (117 atoms): 164 to 583 s each on 16 vCPUs (AMD EPYC, Intel Xeon).", "melt and quench of the insulator on the channel with PET-MAD, 10 runs (297 atoms): 1,209 to 7,583 s each on 16 vCPUs (AMD EPYC).", "r²SCAN relaxation of the stack in the DFT code, 10 runs (393 atoms): 218 to 491 s each on 16 vCPUs (AMD EPYC, Intel Xeon)."]}